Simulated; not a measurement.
{"formula": "ScFe2BP", "space_group": "I4mm", "property": "magnetic ordering temperature, exchange couplings and magnons", "method": {"name": "r²SCAN linear response, with a classical Monte Carlo", "program": "The DFT code and UppASD 6.0.2"}, "notes": ["These values belong to the calculated collinear order, which may well not be the real one, and another order would have others.", "The spins are turned slightly, with all the electrons free to relax, and the energy is mapped on E = −Σ J e·e over pairs of unit vectors, so a positive J favours parallel spins.", "The Curie–Weiss temperature is much rougher than an ordering temperature, and can have the wrong sign where couplings compete.", "A coupling's neighbours are the number of such pairs that an atom of its first site has, on average.", "The remaining notes are on the crystal's structure and ground state.", "r²SCAN puts the magnetic metals Cr, Fe and Co too low in energy beside many of their compounds, so one that has been made can seem unstable, most of all where that element is among its competing phases.", "r²SCAN can give a metal moments that are too large, or that the real one lacks, and can choose the wrong order."], "caution": "Some of these results are doubtful; see the notes after them.", "values": {"curie_temperature_K": 960, "mean_field_temperature_K": 1580, "curie_weiss_temperature_K": 1580, "model_keeps_the_order": true, "magnon_bandwidth_meV": 825, "spin_wave_stiffness_meV_Å2": 498, "exchange_stiffness_pJ_per_m": 16, "mean_spins_with_what_they_induce_μB": {"Fe": 2.37}, "chief_couplings": [{"pair": "Fe–Fe", "distance_Å": 2.5, "neighbours": 4, "J_meV": 102.9}, {"pair": "Fe–Fe", "distance_Å": 3.54, "neighbours": 2, "J_meV": -11.5}, {"pair": "Fe–Fe", "distance_Å": 3.54, "neighbours": 2, "J_meV": 10.4}, {"pair": "Fe–Fe", "distance_Å": 5.0, "neighbours": 4, "J_meV": -10.7}, {"pair": "Fe–Fe", "distance_Å": 5.41, "neighbours": 8, "J_meV": -4.7}, {"pair": "Fe–Fe", "distance_Å": 5.6, "neighbours": 8, "J_meV": 3.0}, {"pair": "Fe–Fe", "distance_Å": 5.96, "neighbours": 4, "J_meV": 15.1}, {"pair": "Fe–Fe", "distance_Å": 5.96, "neighbours": 4, "J_meV": 4.9}, {"pair": "Fe–Fe", "distance_Å": 7.51, "neighbours": 4, "J_meV": -8.6}]}, "structure": {"cell": {"a": 3.539, "c": 9.597}, "sites": [["Sc", "2a", 0, 0, 0], ["Fe", "4b", 0, 0.5, 0.2385], ["B", "2a", 0, 0, 0.6025], ["P", "2a", 0, 0, 0.3973]], "relaxed_in": "r²SCAN", "starting_structure": "a calculated one from the Open Quantum Materials Database"}, "ground_state": {"method": "r²SCAN", "program": "dft", "energy_above_hull_meV_per_atom": 143, "magnetic_order": "ferromagnetic"}, "notes_on_the_results": {"notes": ["In this calculation it is a metal.", "All of one atom's couplings add up to: Fe +409 meV. The model fades them out between 12 and 24 Å, and each sum is of the faded ones, though the chief couplings are given whole.", "In the model this order is stable against every small turn, so no spiral, canting or other order lies lower.", "Couplings that oppose this order cancel 38% of those that favour it. The Monte Carlo's figure is sensitive to errors in that share.", "The magnons are from linear spin-wave theory without anisotropy. Their stiffness is the geometric mean of three principal values that run from 340 to 600 meV Å². The higher magnons would be broadened by the electrons' spin flips.", "The response is on a k-mesh of 1,728 points, with a smearing of 0.1 eV.", "A metal's distant couplings converge slowly. In our test on 142 metals of up to 16 atoms, by the force theorem, a k-mesh 1.5 times as fine, with the couplings faded out by 36 Å, changed the mean-field temperature by a median 1%. It changed those stiffnesses and magnon speeds that we would give as values by a median 3%, and one in ten by over 14%, and it reversed the order's stability against small turns in 9 of the metals."]}, "run_times": {"this_property": ["r²SCAN single point (5 atoms, 243 k-points, spin-polarised, light settings): 9 s on 4 vCPUs (Intel Xeon).", "r²SCAN single point with exchange couplings (5 atoms, 1,728 k-points, spin-polarised): 10 min on 4 vCPUs (Intel Xeon).", "UppASD, classical Heisenberg Monte Carlo temperature scan with the model's ground state and spin waves (2 spins and 1,902 couplings per cell, supercells of some thousands of spins): 7.6 min on 4 vCPUs (Intel Xeon).", "Together these used 73 vCPU-minutes."]}}